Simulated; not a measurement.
{"formula": "AgF", "space_group": "Fm-3m", "property": "relaxed structure and ground state", "method": {"name": "BLYP", "program": "dft", "in_general": "The crystal is relaxed with density functional theory in a plane-wave PAW code, using BLYP, a GGA functional, with spin. DFT starts from a learned potential's guess (PET-MAD or PET-OMat) where that lies near the starting structure, and from the starting structure too where the guess goes far. A few collinear magnetic orders are tried wherever a moment survives, and the relaxation keeps the starting symmetry unless such an order lowers it. All this is at 0 K, for perfectly ordered crystals, without zero-point energy, spin–orbit coupling, a Hubbard U or long-range dispersion forces."}, "values": {"volume_Å3_per_atom": 16.63, "density_g_per_cm3": 6.33, "formation_energy_eV_per_atom": -1.074, "band_gap_eV": 0.0, "magnetic_order": "none"}, "structure": {"cell": {"a": 5.105}, "sites": [["Ag", "4a", 0, 0, 0], ["F", "4b", 0.5, 0.5, 0.5]], "relaxed_in": "BLYP", "starting_structure": "a measured one from the Crystallography Open Database", "before_relaxation": {"space_group": "Fm-3m", "cell": {"a": 4.92}, "sites": [["Ag", "4a", 0, 0, 0], ["F", "4b", 0.5, 0.5, 0.5]]}}, "measured": ["Measured at an unlisted temperature: a = 4.920 Å (Wyckoff, Crystal Structures, volume 1, 1963; COD 9008598). The relaxed volume is 11.7% larger."], "notes_on_the_results": {"notes": ["Relaxed AgF: space group Fm-3m, 2 atoms in the primitive cell, 16.63 Å³ per atom, 6.33 g/cm³", "Neighbours: Ag has 6 F at 2.55 Å [AgF₆ octahedron]. F has 6 Ag at 2.55 Å. The shortest Ag–Ag distance is 3.61 Å.", "Formation energy: −1.074 eV per atom, from fcc Ag (space group Fm-3m) and F₂ molecules.", "Magnetism: no moments. No lower state came from starting with parallel or opposed spins.", "Band gap (BLYP): none, as the valence and conduction bands overlap, by at least 0.13 eV. The density of states at the Fermi level, averaged over about 0.1 eV, is 0.10 per eV per atom."]}, "run_times": {"this_calculation": ["BLYP single point, 6 runs: from 1 s (2 atoms, 8×8×8 k-mesh, light settings) to 5 s (4 atoms, 256 k-points, spin-polarised, light settings) on 4 vCPUs (Intel Xeon), summing to 14 s.", "BLYP relaxation, 3 runs (2 atoms): from 3 s (14×14×14 k-mesh, 2 steps) to 7 s (14×14×14 k-mesh, 7 steps) on 4 vCPUs (Intel Xeon), summing to 16 s.", "BLYP single point with band energies, 3 runs (2 atoms, 11×11×11 k-mesh): from 2 s (bands at 199 k-points) to 4 s (bands at 624 k-points) on 4 vCPUs (Intel Xeon), summing to 8 s.", "Together these used 2.5 vCPU-minutes."]}}